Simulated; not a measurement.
{"formula": "Cd12Ge17B8O58", "space_group": "P-4", "property": "relaxed structure and ground state", "method": {"name": "PBE", "program": "dft", "in_general": "The crystal is relaxed with density functional theory in a plane-wave PAW code, using PBE, a GGA functional, with spin. DFT starts from a learned potential's guess (PET-MAD or PET-OMat) where that lies near the starting structure, and from the starting structure too where the guess goes far. A few collinear magnetic orders are tried wherever a moment survives, and the relaxation keeps the starting symmetry unless such an order lowers it. All this is at 0 K, for perfectly ordered crystals, without zero-point energy, spin–orbit coupling, a Hubbard U or long-range dispersion forces."}, "structure": {"cell": {"a": 15.159, "c": 4.776}, "sites": [["Cd", "4h", 0.0115, 0.3226, 0.4854], ["Cd", "4h", 0.1064, 0.8542, 0.4897], ["Cd", "4h", 0.2436, 0.6397, 0.4988], ["Ge", "1a", 0, 0, 0], ["Ge", "4h", 0.1042, 0.5146, 0.9988], ["Ge", "4h", 0.1918, 0.2835, -0.0011], ["Ge", "4h", 0.217, 0.4232, 0.497], ["Ge", "4h", 0.3555, 0.4634, 0.9916], ["B", "4h", 0.0272, 0.1847, 0.9621], ["B", "4h", 0.1179, 0.7085, 0.9755], ["O", "2g", 0, 0.5, 0.1752], ["O", "4h", 0.0222, 0.0956, 0.7998], ["O", "4h", 0.034, 0.1778, 0.2555], ["O", "4h", 0.0506, 0.7673, 0.8496], ["O", "4h", 0.1013, 0.6196, 0.8325], ["O", "4h", 0.106, 0.2275, 0.8166], ["O", "4h", 0.1132, 0.4333, 0.7307], ["O", "4h", 0.1203, 0.7076, 0.2732], ["O", "4h", 0.1427, 0.3492, 0.2662], ["O", "4h", 0.1857, 0.5209, 0.2681], ["O", "4h", 0.2046, 0.7378, 0.8393], ["O", "4h", 0.2571, 0.3284, 0.7242], ["O", "4h", 0.2816, 0.5039, 0.7259], ["O", "4h", 0.3123, 0.3942, 0.2592], ["O", "4h", 0.3996, 0.5584, 0.1652]], "relaxed_in": "PBE", "starting_structure": "a measured one from the Crystallography Open Database", "before_relaxation": {"space_group": "P-4", "cell": {"a": 14.928, "c": 4.697}, "sites": [["Cd", "4h", 0.0108, 0.3253, 0.4838], ["Cd", "4h", 0.1064, 0.8537, 0.4898], ["Cd", "4h", 0.2461, 0.6383, 0.4972], ["Ge", "1a", 0, 0, 0], ["Ge", "4h", 0.1045, 0.5136, 0.9999], ["Ge", "4h", 0.192, 0.2827, 0.0009], ["Ge", "4h", 0.2168, 0.4223, 0.4981], ["Ge", "4h", 0.3553, 0.4624, 0.9927], ["B", "4h", 0.0276, 0.1849, 0.9626], ["B", "4h", 0.118, 0.7074, 0.9736], ["O", "2g", 0, 0.5, 0.1767], ["O", "4h", 0.0213, 0.0948, 0.7983], ["O", "4h", 0.0342, 0.1784, 0.2575], ["O", "4h", 0.0495, 0.7655, 0.8474], ["O", "4h", 0.1024, 0.6172, 0.8295], ["O", "4h", 0.1074, 0.2267, 0.8151], ["O", "4h", 0.1132, 0.4326, 0.7297], ["O", "4h", 0.1213, 0.706, 0.2741], ["O", "4h", 0.1432, 0.3491, 0.2665], ["O", "4h", 0.1862, 0.5193, 0.2697], ["O", "4h", 0.2052, 0.7373, 0.8346], ["O", "4h", 0.257, 0.3288, 0.7271], ["O", "4h", 0.2814, 0.5031, 0.7265], ["O", "4h", 0.3128, 0.394, 0.2634], ["O", "4h", 0.3988, 0.5584, 0.1622]]}}, "values": {"volume_Å3_per_atom": 11.55, "density_g_per_cm3": 5.44, "formation_energy_eV_per_atom": -1.667, "band_gap_eV": 1.91, "least_direct_gap_eV": 2.07, "magnetic_order": "none"}, "measured": ["The calculation began from the structure of COD 4326212 (Xu et al., Inorganic Chemistry, 2011, doi:10.1021/ic2008254)."], "notes_on_the_results": {"notes": ["Relaxed Cd₁₂Ge₁₇B₈O₅₈: space group P-4, 95 atoms in the primitive cell, 11.55 Å³ per atom, 5.44 g/cm³", "Neighbours: Cd1 and Cd3 have 7 O at 2.28 to 2.70 Å [1 more O at 3.08 to 3.11 Å]. Cd2 has 8 O at 2.33 to 2.85 Å. Ge1, Ge2, Ge3 and Ge5 have 4 O at 1.77 to 1.80 Å [GeO₄ tetrahedron, angles 103 to 123°]. Ge4 has 6 O at 1.89 to 1.93 Å [GeO₆ octahedron, angles 84 to 96°]. B1 and B2 have 4 O at 1.41 to 1.56 Å. O1 and O15 have 2 Ge at 1.79 to 1.80 Å (124 to 127° apart). O2, O5 and O6 have 1 B at 1.53 to 1.56 Å, 1 Ge at 1.77 to 1.78 Å (B–O–Ge 117 to 126°) and 2 Cd at 2.33 to 2.70 Å. O3 and O8 have 1 B at 1.41 to 1.42 Å and 3 Cd at 2.29 to 2.48 Å. O4 has 2 B at 1.48 and 1.49 Å (134° apart) and 2 Cd at 2.33 and 2.40 Å. O7, O13 and O14 have 2 Ge at 1.78 to 1.93 Å (120 to 125° apart) and 1 Cd at 2.40 to 2.66 Å. O9, O10 and O12 have 2 Ge at 1.78 to 1.93 Å (119 to 123° apart) and 1 Cd at 2.28 to 2.29 Å. O11 has 1 B at 1.53 Å, 1 Ge at 1.78 Å (B–O–Ge 124°) and 2 Cd at 2.28 and 2.85 Å. The shortest Cd–B distance is 3.05 Å, Ge–Ge 3.19 Å, Cd–Cd 3.22 Å and Cd–Ge 3.31 Å.", "Formation energy: −1.667 eV per atom, from hcp Cd (space group P6_3/mmc), Ge (space group Fd-3m), α-rhombohedral B (space group R-3m) and O₂ molecules.", "Magnetism: no moments survive from a start with parallel spins.", "Band gap (PBE): 1.91 eV, indirect, from Z to Γ. The least direct gap is 2.07 eV, at Γ."]}, "run_times": {"this_calculation": ["The learned potential PET-MAD, first guess at the structure, which DFT may not use (95 atoms): 30 s on 4 vCPUs (Intel Xeon).", "PBE single point, 2 runs (95 atoms): 51 s (40 k-points) and 58 s (12 k-points, spin-polarised) on 16 vCPUs (AMD EPYC).", "PBE relaxation (95 atoms, 12 k-points, 6 steps): 58 s on 16 vCPUs (Intel Xeon).", "PBE single point with band energies, 3 runs (95 atoms, 12 k-points): from 40 s (bands at 9 k-points) to 10 min (bands at 54 k-points) on 16 vCPUs, summing to 12 min.", "Together these used 4.0 vCPU-hours."]}}